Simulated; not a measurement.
{"formula": "Au7ZnIn2Sb2", "space_group": "I4/mmm", "property": "orbital make-up of the electronic states", "method": {"name": "r²SCAN, with Löwdin's projections of the states", "program": "our DFT code", "known_error": "In our tests on 61 crystals, our DFT code and VASP agreed within 0.05 eV on a centre and 1 point on a share nine times in ten, but another choice of orbitals often changes a share by 10 to 60% of itself, and typically moves a centre by 0.1 eV, or by 0.3 for an early metal's d and 0.7 for a metal's p."}, "notes": ["Our DFT code projects the states on free atoms' orbitals, made orthogonal by Löwdin's method, and our own script averages over energy, so counts and shares are approximate.", "A shell's centre is the mean energy of the middle 80% of its filled states, over all its element's atoms, and its marks are the means around their 10% and 90% points. Its count includes its share of the bonds, so a formally empty shell has one too.", "In our tests against measurement (in arXiv:1505.05245 and arXiv:2007.11150), r²SCAN put the d states of Zn and Cd 1.6 to 3.2 eV too high.", "Energies are from the Fermi level, and states are counted down to −12 eV, or −17 for Zn 3d, In 5s, In 5p, Sb 5s and Sb 5p. A shell may have gaps between its marks, so its centre is a mean and needn't be a level. Weight in a distant band can pull a mark far out, and the centre too.", "Densities of states are of both spins, and are converged to about 5%, except beside narrow peaks and in dips. Those at the Fermi level are averaged over about 0.1 eV, so beside a steep edge they take in its tail.", "The rest of the states lies in shells that aren't named, such as most elements' outer s, or in no orbital, as between the atoms. Most metals' empty p shells aren't projected on, so their neighbours' counts and shares take in part of that weight.", "These states are calculated without spin–orbit coupling, which would split Au 5d, In 5p and Sb 5p."], "values": {"filled_shells": {"Au 5d": {"electrons_per_atom": 9.7, "centre_eV": -4.96, "lower_mark_eV": -6.6, "upper_mark_eV": -3.3}, "Zn 3d": {"electrons_per_atom": 10.0, "centre_eV": -7.84, "lower_mark_eV": -8.1, "upper_mark_eV": -6.9}, "In 5s": {"electrons_per_atom": 1.5, "centre_eV": -5.26, "lower_mark_eV": -8.1, "upper_mark_eV": -1.4}, "In 5p": {"electrons_per_atom": 2.0, "centre_eV": -3.2, "lower_mark_eV": -7.2, "upper_mark_eV": -0.5}, "Sb 5s": {"electrons_per_atom": 1.9, "centre_eV": -9.27, "lower_mark_eV": -11.4, "upper_mark_eV": -2.9}, "Sb 5p": {"electrons_per_atom": 3.3, "centre_eV": -3.46, "lower_mark_eV": -6.7, "upper_mark_eV": -0.6}}, "states_at_the_fermi_level_per_eV_per_atom": 0.36, "mean_states_per_eV_per_atom_in_ranges_from_the_fermi_level": {"−1.5 to 0 eV": 0.33, "−0.3 to 0 eV": 0.33, "0 to 0.3 eV": 0.37, "0 to 1.5 eV": 0.4}, "shares_at_the_fermi_level_percent": {"Sb 5p": 27, "In 5p": 22, "Au 5d": 17, "In 5s": 3, "Sb 5s": 2, "the rest": 28}, "states_at_the_fermi_level_per_eV_per_atom_of_its_element": {"Au 5d": 0.11, "Zn 3d": 0.003, "In 5s": 0.072, "In 5p": 0.49, "Sb 5s": 0.04, "Sb 5p": 0.59}}, "structure": {"cell": {"a": 3.995, "c": 33.272}, "sites": [["Au", "2a", 0, 0, 0], ["Au", "4e", 0, 0, 0.2035], ["Au", "8g", 0, 0.5, 0.0635], ["Zn", "2b", 0, 0, 0.5], ["In", "4e", 0, 0, 0.1234], ["Sb", "4e", 0, 0, 0.2862]], "relaxed_in": "r²SCAN", "starting_structure": "a calculated one from the Alexandria database"}, "ground_state": {"method": "r²SCAN", "program": "our DFT code", "energy_above_hull_meV_per_atom": 76, "magnetic_order": "none"}, "notes_on_the_results": {"notes": ["Within 1.5 eV of the Fermi level the density of states, per eV and atom and averaged over about 0.1 eV, is highest (0.44) at +1.00 eV. Within 1.5 eV of the Fermi level it is lowest (0.29) at −0.40 eV."]}, "run_times": {"this_property": ["Our DFT code, r²SCAN single point with density of states (12 atoms, 9×9×9 k-mesh, 17×17×17 k-mesh for the density of states): 2.3 min on 16 vCPUs (Intel Xeon)."]}}